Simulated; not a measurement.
{"formula": "CaCoF5", "space_group": "C2/m", "property": "altermagnetism and spin splitting", "method": {"name": "r²SCAN+U (U = 2.3 eV on Co)", "program": "dft", "known_error": "Its classing of a given order agreed with a second analysis for all 137 antiferromagnets in our tests, so it is as sure as the calculated order and structure."}, "notes": ["The remaining notes are on the crystal's structure and ground state.", "In our tests on five chlorides and bromides, the gap in r²SCAN with a U was up to 1.5 eV too narrow. We have tested no fluoride, whose gap may be several eV too narrow.", "r²SCAN+U can choose the wrong magnetic order, or give one to a crystal that really has none."], "values": {"is_altermagnet": false, "largest_spin_moment_within_a_sphere_μB": 3.11}, "structure": {"cell": {"a": 10.335, "b": 3.854, "c": 6.507, "beta": 128.34}, "sites": [["Ca", "2a", 0, 0, 0], ["Co", "2d", 0, 0.5, 0.5], ["F", "2c", 0, 0, 0.5], ["F", "4i", 0.2735, 0, 0.2902], ["F", "4i", 0.4889, 0, 0.1891]], "relaxed_in": "r²SCAN+U (U = 2.3 eV on Co)", "starting_structure": "a calculated one from the Open Quantum Materials Database"}, "ground_state": {"method": "r²SCAN+U", "program": "dft", "energy_above_hull_meV_per_atom": 23, "magnetic_order": "antiferromagnetic"}, "notes_on_the_results": {"notes": ["In the calculated order, spins are opposed in all of the Co–Co pairs at 3.85 Å and in half at 5.52 Å. The real crystal's pattern can be another.", "It isn't an altermagnet, since a translation takes one spin's atoms to the other's, which makes the two spins' bands the same at every k-point. None of the orders that were searched is one.", "The remaining notes are on the crystal's structure and ground state.", "The crystal's relaxation began in space group Cm with 7 atoms in the primitive cell, and ended within 0.03 Å of the higher symmetry of space group C2/m.", "The crystal lies 23 meV per atom above another structure of this formula, one from OQMD in space group C2/c."]}}